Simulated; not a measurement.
{"formula": "CuGeO3", "space_group": "R-3", "property": "barrier to an ion's migration", "of": {"ion": "Cu", "charge": 2, "mechanism": "vacancy", "path": "the easiest"}, "method": {"name": "HSE06 in a supercell, on paths from nudged elastic bands in the learned potential PET-OMat", "program": "The DFT code, with UPET 0.3.1 and ASE 3.30 for the paths", "known_error": "In our tests on 21 barriers of charged defects in insulators, nearly all of them vacancies, HSE06 missed the measured one by 0.16 eV on average and was too low in 17, where r²SCAN missed by 0.13 eV; none of those tests was on a magnet."}, "notes": ["The barrier is the least energy, above the lowest form of one isolated vacancy, at which the hops that were found join into an endless path. The energy to make the vacancy, its binding to other defects, and zero-point motion are left out.", "The potential's own figures come from structures that the learned potential PET-OMat relaxed and DFT didn't. The potential was trained on PBE, and has no notion of charge.", "HSE06 samples the supercell's whole zone with one special k-point.", "Within one search, any second potential only recalculates the energies, with no atom moved, and its figures aren't given here.", "The search follows a limited number of forms and hops, and can miss a lower path.", "Fixed settings of the search for hops, unless a run says otherwise: BFGS relaxes the defect's forms to 0.015 eV/Å or for 150 steps, whichever comes first. Each hop is first relaxed halfway along, in up to 5 of the roomiest ways past the atoms in between. Only hops that may bear on a barrier, and a few more, get a band, by one of those ways. Another way gets one only if its middle lies below that band's top, so a lower way can be missed. A band starts with 5 to 9 images between its ends, and has springs of 1 eV/Å² and the improved tangent. FIRE moves it to 0.3 eV/Å or for 25 steps, and then, with its top image climbing and looser limits for the others, to 0.04 eV/Å or for 80 steps. A band that passes a resting place is split there. A top image that hasn't settled is then moved on its own, by BFGS. A hop is given up if its ends relax to other places, if over 0.12 eV/Å is left on its top image, or if an atom jumps over 2.2 Å between images. In a larger cell BFGS relaxes each form and saddle to 0.01 eV/Å or for 110 steps, with a saddle kept from moving along its unstable mode, or along its band if none is found. It counts as lost there if its fastest atom's distance to one of its 4 nearest neighbours changes by over 0.3 Å. Any band still running 120 minutes into the search is stopped, and so is any relaxation at 180 minutes.", "Fixed settings of the denser bands in PET-OMat: up to 12 hops that still have no saddle, and may decide the easiest path or the barrier that was asked for, get such bands from two starts, and keep the lower. Those have 7 to 35 images between their ends, whatever number the run has set, and springs of 5 eV/Å². FIRE moves them whole for up to 250 steps, and only then do their top images climb, by BFGS. They are given up 220 minutes into the search, and in this potential the search's other two limits on time are 180 minutes longer than usual.", "Fixed settings of DFT's correction of a hop: it takes up to 10 quasi-Newton steps, which start from the potential's force constants and move no atom over 0.2 Å. They end once the next is predicted to change the energy by under 0.02 eV, or 0.06 after the last that is allowed, and that change is added. A saddle whose first forces reach 0.15 eV/Å (rms) is also tested by a step off it, if any step is left. HSE06 takes its own such steps after the semilocal functional's, from that one's geometry and force constants wherever it has settled the cell.", "The remaining notes are on the crystal's structure and ground state.", "r²SCAN can choose the wrong magnetic order, or give one to a crystal that really has none."], "caution": "Some of these results are doubtful; see the notes after them.", "structure": {"cell": {"a": 14.896, "c": 7.981}, "sites": [["Cu", "18f", 0.0098, 0.4101, 0.4479], ["Ge", "18f", 0.0412, 0.8207, 0.5356], ["O", "18f", 0.0104, 0.7073, 0.4226], ["O", "18f", 0.0469, 0.5474, 0.3734], ["O", "18f", 0.0732, 0.1826, 0.4002]], "relaxed_in": "r²SCAN", "starting_structure": "a calculated one from the Materials Cloud three-dimensional crystals database, as copied in the data set Massive Atomic Diversity"}, "values": {"barrier_eV": 2.0, "hops_calculated_in_DFT": [{"between": "two Cu sites", "length_Å": 3.25, "saddle_above_the_lowest_form_eV": 2.0}], "neighbours_of_the_moving_ion": {"at_the_limiting_saddle": "2 O at 1.78 to 1.92 Å", "nearest_other_atom_there": "O at 2.65 Å", "nearest_O_there_had_they_not_moved": "1.39 to 2.17 Å", "nearest_O_when_it_is_on_its_lattice_site": "4 at 1.92 Å"}, "by_the_learned_potential_alone": {"barrier_without_size_correction_eV": null, "energies_along_the_limiting_hop_without_size_correction_eV": [0.02, 0.08, 0.2, 0.76, 1.35, 1.7, 0.84, 0.11, 0.01], "limiting_hop_bows_by_Å": 0.5}}, "ground_state": {"method": "r²SCAN", "program": "dft", "energy_above_hull_meV_per_atom": 53, "magnetic_order": "antiferromagnetic"}, "notes_on_the_results": {"notes": ["The supercell has 60 atoms and repeats every 10.1 Å, with the crystal's lattice held. The vacancy is made by removing Cu²⁺, against a uniform background charge, so no polaron goes with it. The lattice is r²SCAN's, and HSE06's own could give another barrier. The potential has no notion of charge, so its own energies may be those of another charge.", "The path that was followed crosses the crystal along c. With other hops, which only the potential followed here and puts no higher than the limiting one, a path crosses the crystal in all three directions.", "The barrier isn't corrected for the strain between the defect and its periodic copies, which is often worth 0.1 eV. The potential's correction, from a cell of 240 atoms (16.0 Å), wasn't applied, since its energies shift there against each other by up to 0.34 eV, which is more than strain would explain, so the cell's size may matter more than usual. With the larger cell's energies, the potential's own barrier would go from 1.70 to 1.36 eV. No elastic band was run there, and its forms and saddles were only relaxed again, so one of them may have turned into another. By a sum over point charges, the charge's interaction with its copies makes the barrier too high by about 0.6 eV divided by the static permittivity, which wasn't calculated.", "For comparison, r²SCAN by the DFT code puts the limiting saddle 1.94 eV above the same form of the vacancy, in the same supercell, where HSE06 has 2.00.", "The supercell's net moment is 1.0 μB with the vacancy at rest, and 1.0 at the saddle, where the moving Cu has 0.7. Each was started from one pattern of spins, and other states of the spins or orbitals, which weren't searched, could shift the barrier. Hops that differ only in the spins of their two sites count as one, so another of them may be lower.", "On the vacancy as r²SCAN had relaxed it, HSE06 found forces of 0.22 eV/Å (rms), and took 1 step, which moved atoms by up to 0.07 Å. On the saddle as r²SCAN had relaxed it, HSE06 found forces of 0.21 eV/Å (rms), and took 1 step, which moved atoms by up to 0.08 Å.", "Of 2 candidate hops, the potential has a finished band for each. With no correction for the cell's size, it has the limiting hop's top at 1.70 eV. The lowest hop that this calculation left to the potential is one of 2.95 Å, with its top at 1.23 eV.", "HSE06's barrier was sought only for the easiest path. In the semilocal functional, the easiest path takes 1.94 eV, and joining hops into one network in all three directions takes 1.94 eV, by a calculation that rests partly on structures which only the potential relaxed.", "The potential's own barrier has no value, since the top of a hop that may decide the barrier changes from 1.70 to 1.36 eV between supercells of 60 and 240 atoms. Taken as they stand, its energies give 1.70 eV in this supercell. PET-OMat takes no spins as input, and learned mostly from parallel ones.", "The remaining notes are on the crystal's structure and ground state.", "Another structure of this formula, a measured one (COD 1539510) in space group Pmma, lies 17 meV per atom below the crystal.", "Without a U, the gap in r²SCAN of a compound with moments on an open d shell can be several times too narrow."]}, "run_times": {"this_property": ["PBEsol+U single point (60 atoms, 4 k-points, spin-polarised): 24 s on 4 vCPUs (Intel Xeon 6975P-C).", "PBEsol+U single point (60 atoms, 4 k-points, spin-polarised): 15 s on 16 vCPUs (AMD EPYC).", "PBEsol+U search for the lowest filling of the orbitals (60 atoms, 4 k-points, spin-polarised, light settings): 25 s on 4 vCPUs (Intel Xeon 6975P-C).", "HSE06 single point, 7 runs (spin-polarised): from 39 s (60 atoms, 4 k-points) to 2.6 min (59 atoms, 1 k-point, charged cell) on 16 vCPUs, summing to 11 min.", "r²SCAN single point, 8 runs (spin-polarised): from 22 s (60 atoms, 4 k-points) to 62 s (59 atoms, 1 k-point, charged cell) on 4 vCPUs (Intel Xeon), summing to 6.4 min.", "The learned potential PET-OMat, relaxations and nudged elastic bands for a vacancy's hops, then single points of the smaller cell in MACE-MPA-0 (59 atoms, at least 2 paths, minima and saddles relaxed again with 239 atoms): 2.8 min on 16 vCPUs (Intel Xeon).", "The learned potential PET-OMat, finite-difference Hessian to precondition DFT's steps, 2 runs (59 atoms): 37 to 38 s each on 4 vCPUs (AMD EPYC).", "Together these used 4.2 vCPU-hours."]}}